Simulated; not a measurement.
{"series": "on α-cristobalite SiO₂(101) with 4.9 single silanols per nm²: first GaL₃ binds at O–H and loses L as HL; and in this step NH₃ replaces the grafted group's L with NH₂, releasing HL", "what_changes": "the ligand L", "about": "These values are gathered from the members' own records, and the series may have further members that aren't given here. A pair of members is compared in the methods that have both. The methods disagree on it if two put it in opposite orders, each by more than any stated margin, and it's otherwise too close to tell if one is within that margin. Signs are counted likewise. A percentage is null where the mean size is within the margin. Agreement between methods doesn't show that they're right.", "quantities": [{"quantity": "the barrier from the lowest earlier minimum on the surface to the saddle, in eV", "methods_and_checks": ["Plane-wave PAW DFT on slabs in the DFT code, with no zero-point terms. A learned potential proposed the structures, r²SCAN+rVV10 converged them, and any other method is a single point on those. This sort of step missed our check against measurements. Against 4 measured apparent activation energies, of silanes with silica's OH and of water with Al–CH₃, with zero-point terms added, r²SCAN+rVV10 was off by 0.27 eV on average (31% of their mean size), and too low in 2. On the same structures the error was 0.26 eV (30%) in HSE06-D3(BJ), 0.28 eV (33%) in rev-vdW-DF2, 0.48 eV (56%) in RPBE. Of 5 differences over 0.3 eV between those cases, r²SCAN+rVV10 had the right sign in 3, and was off by 0.45 eV (55%) on average. One reference was measured in supercritical CO₂, and one is our slope through two measured rates. No barrier of a metal precursor, or on a nitride, was checked. As a rough test of energies, one molecule's ligand exchanges in r²SCAN+rVV10 released this share of a whole cycle's measured heat, which includes the film's condensation: 72% for Al₂O₃. RPBE has no dispersion term, so can put a state that dispersion binds, as it does a large adsorbed molecule, far too high. The methods' agreement is therefore also counted without it. A value “on a cluster” is a hybrid's on the slab, corrected to the named method on a cluster that is cut from it, and so isn't independent of that hybrid's."], "members": [{"member": "Et", "r²SCAN+rVV10": 1.15, "CCSD(T) on a cluster": 1.4, "HSE06-D3(BJ)": 1.27, "rev-vdW-DF2": 1.14, "RPBE": 1.34, "ωB97M-V": 1.37}, {"member": "Me", "r²SCAN+rVV10": 1.27, "CCSD(T) on a cluster": 1.53, "HSE06-D3(BJ)": 1.38, "rev-vdW-DF2": 1.24, "RPBE": 1.42, "ωB97M-V": 1.49}], "agreement": {"margin": 0.03, "all methods but CCSD(T) on a cluster and RPBE": {"on_each_member's_sign": {"agree": 2, "disagree": 0}, "on_each_pair's_order": {"agree": 1, "disagree": 0}}, "all methods": {"on_each_member's_sign": {"agree": 2, "disagree": 0}, "on_each_pair's_order": {"agree": 1, "disagree": 0}}, "HSE06-D3(BJ) against r²SCAN+rVV10": {"on_each_member's_sign": {"agree": 2, "disagree": 0}, "on_each_pair's_order": {"agree": 1, "disagree": 0}, "mean_difference": 0.115, "mean_absolute_difference_as_percent_of_the_mean_size": 9.5, "mean_absolute_difference_in_changes_between_members_as_percent_of_their_mean_size": 8.3}, "rev-vdW-DF2 against r²SCAN+rVV10": {"on_each_member's_sign": {"agree": 2, "disagree": 0}, "on_each_pair's_order": {"agree": 1, "disagree": 0}, "mean_difference": -0.02, "mean_absolute_difference_as_percent_of_the_mean_size": 1.7, "mean_absolute_difference_in_changes_between_members_as_percent_of_their_mean_size": 16.7}, "ωB97M-V against r²SCAN+rVV10": {"on_each_member's_sign": {"agree": 2, "disagree": 0}, "on_each_pair's_order": {"agree": 1, "disagree": 0}, "mean_difference": 0.22, "mean_absolute_difference_as_percent_of_the_mean_size": 18.2, "mean_absolute_difference_in_changes_between_members_as_percent_of_their_mean_size": 0.0}, "CCSD(T) on a cluster against r²SCAN+rVV10": {"on_each_member's_sign": {"agree": 2, "disagree": 0}, "on_each_pair's_order": {"agree": 1, "disagree": 0}, "mean_difference": 0.255, "mean_absolute_difference_as_percent_of_the_mean_size": 21.1, "mean_absolute_difference_in_changes_between_members_as_percent_of_their_mean_size": 8.3}, "RPBE against r²SCAN+rVV10": {"on_each_member's_sign": {"agree": 2, "disagree": 0}, "on_each_pair's_order": {"agree": 1, "disagree": 0}, "mean_difference": 0.17, "mean_absolute_difference_as_percent_of_the_mean_size": 14.0, "mean_absolute_difference_in_changes_between_members_as_percent_of_their_mean_size": 33.3}}}, {"quantity": "the largest rise on the whole way from the reactants to the products, any desorption included, in eV", "methods_and_checks": ["Plane-wave PAW DFT on slabs in the DFT code, with no zero-point terms. A learned potential proposed the structures, r²SCAN+rVV10 converged them, and any other method is a single point on those. This sort of step missed our check against measurements. Against 4 measured apparent activation energies, of silanes with silica's OH and of water with Al–CH₃, with zero-point terms added, r²SCAN+rVV10 was off by 0.27 eV on average (31% of their mean size), and too low in 2. On the same structures the error was 0.26 eV (30%) in HSE06-D3(BJ), 0.28 eV (33%) in rev-vdW-DF2, 0.48 eV (56%) in RPBE. Of 5 differences over 0.3 eV between those cases, r²SCAN+rVV10 had the right sign in 3, and was off by 0.45 eV (55%) on average. One reference was measured in supercritical CO₂, and one is our slope through two measured rates. No barrier of a metal precursor, or on a nitride, was checked. As a rough test of energies, one molecule's ligand exchanges in r²SCAN+rVV10 released this share of a whole cycle's measured heat, which includes the film's condensation: 72% for Al₂O₃. RPBE has no dispersion term, so can put a state that dispersion binds, as it does a large adsorbed molecule, far too high. The methods' agreement is therefore also counted without it. A value “on a cluster” is a hybrid's on the slab, corrected to the named method on a cluster that is cut from it, and so isn't independent of that hybrid's."], "members": [{"member": "Et", "r²SCAN+rVV10": 1.15, "CCSD(T) on a cluster": 1.4, "HSE06-D3(BJ)": 1.27, "rev-vdW-DF2": 1.14, "RPBE": 1.34, "ωB97M-V": 1.37}, {"member": "Me", "r²SCAN+rVV10": 1.27, "CCSD(T) on a cluster": 1.53, "HSE06-D3(BJ)": 1.38, "rev-vdW-DF2": 1.24, "RPBE": 1.42, "ωB97M-V": 1.49}], "agreement": {"margin": 0.03, "all methods but CCSD(T) on a cluster and RPBE": {"on_each_member's_sign": {"agree": 2, "disagree": 0}, "on_each_pair's_order": {"agree": 1, "disagree": 0}}, "all methods": {"on_each_member's_sign": {"agree": 2, "disagree": 0}, "on_each_pair's_order": {"agree": 1, "disagree": 0}}, "HSE06-D3(BJ) against r²SCAN+rVV10": {"on_each_member's_sign": {"agree": 2, "disagree": 0}, "on_each_pair's_order": {"agree": 1, "disagree": 0}, "mean_difference": 0.115, "mean_absolute_difference_as_percent_of_the_mean_size": 9.5, "mean_absolute_difference_in_changes_between_members_as_percent_of_their_mean_size": 8.3}, "rev-vdW-DF2 against r²SCAN+rVV10": {"on_each_member's_sign": {"agree": 2, "disagree": 0}, "on_each_pair's_order": {"agree": 1, "disagree": 0}, "mean_difference": -0.02, "mean_absolute_difference_as_percent_of_the_mean_size": 1.7, "mean_absolute_difference_in_changes_between_members_as_percent_of_their_mean_size": 16.7}, "ωB97M-V against r²SCAN+rVV10": {"on_each_member's_sign": {"agree": 2, "disagree": 0}, "on_each_pair's_order": {"agree": 1, "disagree": 0}, "mean_difference": 0.22, "mean_absolute_difference_as_percent_of_the_mean_size": 18.2, "mean_absolute_difference_in_changes_between_members_as_percent_of_their_mean_size": 0.0}, "CCSD(T) on a cluster against r²SCAN+rVV10": {"on_each_member's_sign": {"agree": 2, "disagree": 0}, "on_each_pair's_order": {"agree": 1, "disagree": 0}, "mean_difference": 0.255, "mean_absolute_difference_as_percent_of_the_mean_size": 21.1, "mean_absolute_difference_in_changes_between_members_as_percent_of_their_mean_size": 8.3}, "RPBE against r²SCAN+rVV10": {"on_each_member's_sign": {"agree": 2, "disagree": 0}, "on_each_pair's_order": {"agree": 1, "disagree": 0}, "mean_difference": 0.17, "mean_absolute_difference_as_percent_of_the_mean_size": 14.0, "mean_absolute_difference_in_changes_between_members_as_percent_of_their_mean_size": 33.3}}}, {"quantity": "the saddle's energy from the gas, in eV", "methods_and_checks": ["Plane-wave PAW DFT on slabs in the DFT code, with no zero-point terms. A learned potential proposed the structures, r²SCAN+rVV10 converged them, and any other method is a single point on those. This sort of step missed our check against measurements. Against 4 measured apparent activation energies, of silanes with silica's OH and of water with Al–CH₃, with zero-point terms added, r²SCAN+rVV10 was off by 0.27 eV on average (31% of their mean size), and too low in 2. On the same structures the error was 0.26 eV (30%) in HSE06-D3(BJ), 0.28 eV (33%) in rev-vdW-DF2, 0.48 eV (56%) in RPBE. Of 5 differences over 0.3 eV between those cases, r²SCAN+rVV10 had the right sign in 3, and was off by 0.45 eV (55%) on average. One reference was measured in supercritical CO₂, and one is our slope through two measured rates. No barrier of a metal precursor, or on a nitride, was checked. As a rough test of energies, one molecule's ligand exchanges in r²SCAN+rVV10 released this share of a whole cycle's measured heat, which includes the film's condensation: 72% for Al₂O₃. RPBE has no dispersion term, so can put a state that dispersion binds, as it does a large adsorbed molecule, far too high. The methods' agreement is therefore also counted without it. A value “on a cluster” is a hybrid's on the slab, corrected to the named method on a cluster that is cut from it, and so isn't independent of that hybrid's."], "members": [{"member": "Et", "r²SCAN+rVV10": 0.15, "CCSD(T) on a cluster": 0.41, "HSE06-D3(BJ)": 0.24, "rev-vdW-DF2": 0.22, "RPBE": 0.61, "ωB97M-V": 0.42}, {"member": "Me", "r²SCAN+rVV10": 0.25, "CCSD(T) on a cluster": 0.52, "HSE06-D3(BJ)": 0.32, "rev-vdW-DF2": 0.28, "RPBE": 0.68, "ωB97M-V": 0.52}], "agreement": {"margin": 0.03, "all methods but CCSD(T) on a cluster and RPBE": {"on_each_member's_sign": {"agree": 2, "disagree": 0}, "on_each_pair's_order": {"agree": 1, "disagree": 0}}, "all methods": {"on_each_member's_sign": {"agree": 2, "disagree": 0}, "on_each_pair's_order": {"agree": 1, "disagree": 0}}, "HSE06-D3(BJ) against r²SCAN+rVV10": {"on_each_member's_sign": {"agree": 2, "disagree": 0}, "on_each_pair's_order": {"agree": 1, "disagree": 0}, "mean_difference": 0.08, "mean_absolute_difference_as_percent_of_the_mean_size": 40.0, "mean_absolute_difference_in_changes_between_members_as_percent_of_their_mean_size": 20.0}, "rev-vdW-DF2 against r²SCAN+rVV10": {"on_each_member's_sign": {"agree": 2, "disagree": 0}, "on_each_pair's_order": {"agree": 1, "disagree": 0}, "mean_difference": 0.05, "mean_absolute_difference_as_percent_of_the_mean_size": 25.0, "mean_absolute_difference_in_changes_between_members_as_percent_of_their_mean_size": 40.0}, "ωB97M-V against r²SCAN+rVV10": {"on_each_member's_sign": {"agree": 2, "disagree": 0}, "on_each_pair's_order": {"agree": 1, "disagree": 0}, "mean_difference": 0.27, "mean_absolute_difference_as_percent_of_the_mean_size": 135.0, "mean_absolute_difference_in_changes_between_members_as_percent_of_their_mean_size": 0.0}, "CCSD(T) on a cluster against r²SCAN+rVV10": {"on_each_member's_sign": {"agree": 2, "disagree": 0}, "on_each_pair's_order": {"agree": 1, "disagree": 0}, "mean_difference": 0.265, "mean_absolute_difference_as_percent_of_the_mean_size": 132.5, "mean_absolute_difference_in_changes_between_members_as_percent_of_their_mean_size": 10.0}, "RPBE against r²SCAN+rVV10": {"on_each_member's_sign": {"agree": 2, "disagree": 0}, "on_each_pair's_order": {"agree": 1, "disagree": 0}, "mean_difference": 0.445, "mean_absolute_difference_as_percent_of_the_mean_size": 222.5, "mean_absolute_difference_in_changes_between_members_as_percent_of_their_mean_size": 30.0}}}, {"quantity": "the adsorption energy, in eV", "methods_and_checks": ["Plane-wave PAW DFT on slabs in the DFT code, with no zero-point terms. A learned potential proposed the structures, r²SCAN+rVV10 converged them, and any other method is a single point on those. This sort of step missed our check against measurements. Against 4 measured apparent activation energies, of silanes with silica's OH and of water with Al–CH₃, with zero-point terms added, r²SCAN+rVV10 was off by 0.27 eV on average (31% of their mean size), and too low in 2. On the same structures the error was 0.26 eV (30%) in HSE06-D3(BJ), 0.28 eV (33%) in rev-vdW-DF2, 0.48 eV (56%) in RPBE. Of 5 differences over 0.3 eV between those cases, r²SCAN+rVV10 had the right sign in 3, and was off by 0.45 eV (55%) on average. One reference was measured in supercritical CO₂, and one is our slope through two measured rates. No barrier of a metal precursor, or on a nitride, was checked. As a rough test of energies, one molecule's ligand exchanges in r²SCAN+rVV10 released this share of a whole cycle's measured heat, which includes the film's condensation: 72% for Al₂O₃. RPBE has no dispersion term, so can put a state that dispersion binds, as it does a large adsorbed molecule, far too high. The methods' agreement is therefore also counted without it. A value “on a cluster” is a hybrid's on the slab, corrected to the named method on a cluster that is cut from it, and so isn't independent of that hybrid's."], "members": [{"member": "Et", "note": "In its adsorbed state a bond of the surface's own has already changed.", "r²SCAN+rVV10": -1.01, "CCSD(T) on a cluster": -0.99, "HSE06-D3(BJ)": -1.03, "rev-vdW-DF2": -0.92, "RPBE": -0.73, "ωB97M-V": -0.95}, {"member": "Me", "note": "In its adsorbed state a bond of the surface's own has already changed.", "r²SCAN+rVV10": -1.01, "CCSD(T) on a cluster": -1.01, "HSE06-D3(BJ)": -1.06, "rev-vdW-DF2": -0.95, "RPBE": -0.75, "ωB97M-V": -0.97}], "agreement": {"margin": 0.03, "all methods but CCSD(T) on a cluster and RPBE": {"on_each_member's_sign": {"agree": 2, "disagree": 0}, "on_each_pair's_order": {"agree": 0, "disagree": 0, "too_close_to_tell": 1}}, "all methods": {"on_each_member's_sign": {"agree": 2, "disagree": 0}, "on_each_pair's_order": {"agree": 0, "disagree": 0, "too_close_to_tell": 1}}, "HSE06-D3(BJ) against r²SCAN+rVV10": {"on_each_member's_sign": {"agree": 2, "disagree": 0}, "on_each_pair's_order": {"agree": 0, "disagree": 0, "too_close_to_tell": 1}, "mean_difference": -0.035, "mean_absolute_difference_as_percent_of_the_mean_size": 3.5, "mean_absolute_difference_in_changes_between_members_as_percent_of_their_mean_size": null}, "rev-vdW-DF2 against r²SCAN+rVV10": {"on_each_member's_sign": {"agree": 2, "disagree": 0}, "on_each_pair's_order": {"agree": 0, "disagree": 0, "too_close_to_tell": 1}, "mean_difference": 0.075, "mean_absolute_difference_as_percent_of_the_mean_size": 7.4, "mean_absolute_difference_in_changes_between_members_as_percent_of_their_mean_size": null}, "ωB97M-V against r²SCAN+rVV10": {"on_each_member's_sign": {"agree": 2, "disagree": 0}, "on_each_pair's_order": {"agree": 0, "disagree": 0, "too_close_to_tell": 1}, "mean_difference": 0.05, "mean_absolute_difference_as_percent_of_the_mean_size": 5.0, "mean_absolute_difference_in_changes_between_members_as_percent_of_their_mean_size": null}, "CCSD(T) on a cluster against r²SCAN+rVV10": {"on_each_member's_sign": {"agree": 2, "disagree": 0}, "on_each_pair's_order": {"agree": 0, "disagree": 0, "too_close_to_tell": 1}, "mean_difference": 0.01, "mean_absolute_difference_as_percent_of_the_mean_size": 1.0, "mean_absolute_difference_in_changes_between_members_as_percent_of_their_mean_size": null}, "RPBE against r²SCAN+rVV10": {"on_each_member's_sign": {"agree": 2, "disagree": 0}, "on_each_pair's_order": {"agree": 0, "disagree": 0, "too_close_to_tell": 1}, "mean_difference": 0.27, "mean_absolute_difference_as_percent_of_the_mean_size": 26.7, "mean_absolute_difference_in_changes_between_members_as_percent_of_their_mean_size": null}}}, {"quantity": "the reaction energy, in eV", "methods_and_checks": ["Plane-wave PAW DFT on slabs in the DFT code, with no zero-point terms. A learned potential proposed the structures, r²SCAN+rVV10 converged them, and any other method is a single point on those. This sort of step missed our check against measurements. Against 4 measured apparent activation energies, of silanes with silica's OH and of water with Al–CH₃, with zero-point terms added, r²SCAN+rVV10 was off by 0.27 eV on average (31% of their mean size), and too low in 2. On the same structures the error was 0.26 eV (30%) in HSE06-D3(BJ), 0.28 eV (33%) in rev-vdW-DF2, 0.48 eV (56%) in RPBE. Of 5 differences over 0.3 eV between those cases, r²SCAN+rVV10 had the right sign in 3, and was off by 0.45 eV (55%) on average. One reference was measured in supercritical CO₂, and one is our slope through two measured rates. No barrier of a metal precursor, or on a nitride, was checked. As a rough test of energies, one molecule's ligand exchanges in r²SCAN+rVV10 released this share of a whole cycle's measured heat, which includes the film's condensation: 72% for Al₂O₃. RPBE has no dispersion term, so can put a state that dispersion binds, as it does a large adsorbed molecule, far too high. The methods' agreement is therefore also counted without it. A value “on a cluster” is a hybrid's on the slab, corrected to the named method on a cluster that is cut from it, and so isn't independent of that hybrid's."], "members": [{"member": "Et", "r²SCAN+rVV10": -0.85, "HSE06-D3(BJ)": -0.79, "rev-vdW-DF2": -0.78, "RPBE": -0.91, "ωB97M-V": -0.72}, {"member": "Me", "r²SCAN+rVV10": -0.81, "HSE06-D3(BJ)": -0.76, "rev-vdW-DF2": -0.76, "RPBE": -0.73, "ωB97M-V": -0.7}], "agreement": {"margin": 0.03, "all methods but RPBE": {"on_each_member's_sign": {"agree": 2, "disagree": 0}, "on_each_pair's_order": {"agree": 0, "disagree": 0, "too_close_to_tell": 1}}, "all methods": {"on_each_member's_sign": {"agree": 2, "disagree": 0}, "on_each_pair's_order": {"agree": 0, "disagree": 0, "too_close_to_tell": 1}}, "HSE06-D3(BJ) against r²SCAN+rVV10": {"on_each_member's_sign": {"agree": 2, "disagree": 0}, "on_each_pair's_order": {"agree": 0, "disagree": 0, "too_close_to_tell": 1}, "mean_difference": 0.055, "mean_absolute_difference_as_percent_of_the_mean_size": 6.6, "mean_absolute_difference_in_changes_between_members_as_percent_of_their_mean_size": 25.0}, "rev-vdW-DF2 against r²SCAN+rVV10": {"on_each_member's_sign": {"agree": 2, "disagree": 0}, "on_each_pair's_order": {"agree": 0, "disagree": 0, "too_close_to_tell": 1}, "mean_difference": 0.06, "mean_absolute_difference_as_percent_of_the_mean_size": 7.2, "mean_absolute_difference_in_changes_between_members_as_percent_of_their_mean_size": 50.0}, "ωB97M-V against r²SCAN+rVV10": {"on_each_member's_sign": {"agree": 2, "disagree": 0}, "on_each_pair's_order": {"agree": 0, "disagree": 0, "too_close_to_tell": 1}, "mean_difference": 0.12, "mean_absolute_difference_as_percent_of_the_mean_size": 14.5, "mean_absolute_difference_in_changes_between_members_as_percent_of_their_mean_size": 50.0}, "RPBE against r²SCAN+rVV10": {"on_each_member's_sign": {"agree": 2, "disagree": 0}, "on_each_pair's_order": {"agree": 1, "disagree": 0}, "mean_difference": 0.01, "mean_absolute_difference_as_percent_of_the_mean_size": 8.4, "mean_absolute_difference_in_changes_between_members_as_percent_of_their_mean_size": 350.0}}}]}